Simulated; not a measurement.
{"formula": "RhTeI", "space_group": "C2/m", "property": "orbital make-up of the electronic states", "method": {"name": "r²SCAN+rVV10, with Löwdin's projections of the states", "program": "our DFT code", "known_error": "In our tests on 61 crystals, our DFT code and VASP agreed within 0.05 eV on a centre and 1 point on a share nine times in ten, but another choice of orbitals often changes a share by 10 to 60% of itself, and typically moves a centre by 0.1 eV, or by 0.3 for an early metal's d and 0.7 for a metal's p."}, "notes": ["Our DFT code projects the states on free atoms' orbitals, made orthogonal by Löwdin's method, and our own script averages over energy, so counts and shares are approximate.", "A shell's centre is the mean energy of the middle 80% of its filled states, over all its element's atoms, and its marks are the means around their 10% and 90% points. Its count includes its share of the bonds, so a formally empty shell has one too.", "Energies are from the valence-band top, and states are counted down to −12 eV, or −17 for Te 5s, Te 5p and I 5p. A shell may have gaps between its marks, so its centre is a mean and needn't be a level. Weight in a distant band can pull a mark far out, and the centre too.", "The shares of the highest filled and the lowest empty state are means over any states that are degenerate with them. Those within 0.3 eV can differ, since a flatter band nearby can outweigh that state.", "The rest of the states lies in shells that aren't named, such as most elements' outer s, or in no orbital, as between the atoms. Most metals' empty p shells aren't projected on, so their neighbours' counts and shares take in part of that weight.", "These states are calculated without spin–orbit coupling, which would split I 5p and Te 5p.", "The remaining notes are on the crystal's structure and ground state.", "With spin–orbit coupling a gap in r²SCAN+rVV10 is usually too narrow, so it needn't be nearer the real one than the gap without."], "caution": "The crystal's structure or ground state is in some doubt; see the notes after the results.", "structure": {"cell": {"a": 14.198, "b": 3.867, "c": 6.964, "beta": 118.83}, "sites": [["Rh", "4i", 0.2505, 0, 0.2439], ["Te", "4i", 0.3549, 0, 0.0244], ["I", "4i", 0.1252, 0, 0.4522]], "relaxed_in": "r²SCAN+rVV10", "starting_structure": "a calculated one, made by putting other elements into a structure from the Materials Project or the Crystallography Open Database and relaxing it with the learned potential PET-OMat"}, "values": {"filled_shells": {"Rh 4d": {"electrons_per_atom": 8.3, "centre_eV": -2.4, "lower_mark_eV": -4.6, "upper_mark_eV": -0.9}, "Te 5s": {"electrons_per_atom": 1.8, "centre_eV": -11.43, "lower_mark_eV": -12.3, "upper_mark_eV": -8.0}, "Te 5p": {"electrons_per_atom": 4.0, "centre_eV": -3.17, "lower_mark_eV": -5.2, "upper_mark_eV": -0.8}, "I 5p": {"electrons_per_atom": 5.2, "centre_eV": -3.34, "lower_mark_eV": -5.2, "upper_mark_eV": -0.8}}, "shares_within_0.3_eV_of_the_valence_band_top_percent": {"Rh 4d": 37, "I 5p": 32, "Te 5p": 27, "Te 5s": 1, "the rest": 2}, "shares_within_0.3_eV_of_the_conduction_band_bottom_percent": {"Rh 4d": 46, "Te 5p": 34, "I 5p": 12, "Te 5s": 2, "the rest": 7}, "shares_of_the_highest_filled_state_percent": {"Te 5p": 36, "Rh 4d": 35, "I 5p": 26, "Te 5s": 1, "the rest": 2}, "shares_of_the_lowest_empty_state_percent": {"Rh 4d": 53, "Te 5p": 30, "I 5p": 8, "Te 5s": 3, "the rest": 6}}, "ground_state": {"method": "r²SCAN+rVV10", "program": "our DFT code", "energy_above_hull_meV_per_atom": 8, "magnetic_order": "none"}, "notes_on_the_results": {"notes": ["The remaining notes are on the crystal's structure and ground state.", "The crystal lies 8 meV per atom above another structure of this formula, one from our own calculations in space group F-43m.", "In our tests on compounds of Rh, Ir, Pd, Pt or Au with oxygen or a halogen, so narrow a gap in r²SCAN+rVV10 was typically 45 to 65% narrower than HSE06's, which may itself be too wide."]}, "run_times": {"this_property": ["Our DFT code, r²SCAN+rVV10 single point with density of states (6 atoms, 320 k-points, 2,025-point k-mesh for the density of states): 50 s on 16 vCPUs (Intel Xeon)."]}}